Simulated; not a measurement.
{"formula": "CsLiAc2S4", "space_group": "Cmcm", "property": "orbital make-up of the electronic states", "method": {"name": "r²SCAN+rVV10, with Löwdin's projections of the states", "program": "our DFT code", "known_error": "In our tests on 61 crystals, our DFT code and VASP agreed within 0.05 eV on a centre and 1 point on a share nine times in ten, but another choice of orbitals often changes a share by 10 to 60% of itself, and typically moves a centre by 0.1 eV, or by 0.3 for an early metal's d and 0.7 for a metal's p."}, "notes": ["Our DFT code projects the states on free atoms' orbitals, made orthogonal by Löwdin's method, and our own script averages over energy, so counts and shares are approximate.", "A shell's centre is the mean energy of the middle 80% of its filled states, over all its element's atoms, and its marks are the means around their 10% and 90% points. Its count includes its share of the bonds, so a formally empty shell has one too.", "Energies are from the valence-band top, and states are counted down to −12 eV, or −17 for Cs 5p, Ac 6d and S 3p. A shell may have gaps between its marks, so its centre is a mean and needn't be a level. Weight in a distant band can pull a mark far out, and the centre too.", "The shares of the highest filled and the lowest empty state are means over any states that are degenerate with them. Those within 0.3 eV can differ, since a flatter band nearby can outweigh that state.", "The rest of the states lies in shells that aren't named, such as most elements' outer s, or in no orbital, as between the atoms. Most metals' empty p shells aren't projected on, so their neighbours' counts and shares take in part of that weight.", "The empty d shell of Cs isn't projected on, so the other atoms' shares take in part of that weight.", "The d shell of Ac is wide enough to take in part of the neighbours' states, so its weight in the filled states can be too high.", "The f shell of Ac is empty in the free atom, so its count is mixed in from other states, and its weight in the filled states depends much on the projection.", "r²SCAN puts the empty f levels of Ac too low, so their share of the lowest empty states can be too high.", "These states are calculated without spin–orbit coupling, which would split Cs 5p.", "The remaining notes are on the crystal's structure and ground state.", "The gap in r²SCAN+rVV10 is typically 20 to 30% too narrow, by our tests."], "values": {"filled_shells": {"Cs 5p": {"electrons_per_atom": 6.0, "centre_eV": -7.11, "lower_mark_eV": -7.3, "upper_mark_eV": -7.0}, "Ac 6d": {"electrons_per_atom": 1.8, "centre_eV": null, "lower_mark_eV": null, "upper_mark_eV": -0.8}, "Ac 5f": {"electrons_per_atom": 0.5, "centre_eV": -1.9, "lower_mark_eV": -10.1, "upper_mark_eV": -0.3}, "S 3p": {"electrons_per_atom": 4.8, "centre_eV": -1.08, "lower_mark_eV": -2.1, "upper_mark_eV": -0.3}}, "shares_within_0.3_eV_of_the_valence_band_top_percent": {"S 3p": 89, "Ac 5f": 5, "Ac 6d": 2, "the rest": 4}, "shares_within_0.3_eV_of_the_conduction_band_bottom_percent": {"Ac 6d": 77, "S 3p": 7, "Ac 5f": 4, "the rest": 12}, "shares_of_the_highest_filled_state_percent": {"S 3p": 91, "Ac 5f": 5, "Ac 6d": 1, "the rest": 3}, "shares_of_the_lowest_empty_state_percent": {"Ac 6d": 78, "S 3p": 5, "Ac 5f": 3, "the rest": 14}}, "structure": {"cell": {"a": 4.385, "b": 14.768, "c": 14.851}, "sites": [["Cs", "4c", 0, 0.1045, 0.25], ["Li", "4c", 0, 0.8295, 0.25], ["Ac", "8f", 0, 0.3664, 0.0588], ["S", "4a", 0, 0, 0], ["S", "4c", 0, 0.4136, 0.25], ["S", "8f", 0, 0.2577, 0.6098]], "relaxed_in": "r²SCAN+rVV10", "starting_structure": "a calculated one from the Alexandria database"}, "ground_state": {"method": "r²SCAN+rVV10", "program": "our DFT code", "energy_above_hull_meV_per_atom": 9, "magnetic_order": "none"}, "notes_on_the_results": {"notes": ["Part of Ac 6d lies far down, among the s bands, which pull its lower mark down to −11.0 eV, and can pull its centre too, which comes out at −2.97 eV, so neither is given as a value.", "The highest energy at which Cs 5p holds most of the states is −6.88 eV, and the next band begins 4.35 eV above that."]}, "run_times": {"this_property": ["Our DFT code, r²SCAN+rVV10 single point with density of states (16 atoms, 108 k-points, 676-point k-mesh for the density of states): 1.7 min on 16 vCPUs (Intel Xeon)."]}}